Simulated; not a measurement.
{"material": "amorphous SiO₂/largely crystalline HfO₂ with an oxide layer of Gd, at 3.6×10¹⁴ cations/cm²", "family": "thinner and thicker dipole layers between amorphous silica and largely crystalline hafnia", "design": {"dopant": "Gd", "codopant": null, "share": 50, "cations": 4}, "added_cations_1e14_per_cm2": {"Gd": 3.63}, "method": "Learned potentials made this structure. NEP89 quenched the two films, and PET-MAD relaxed them, and then, with every mass set to 25 u, melted the middle of the stack at 5000 K, held it at 3200 K for 4.5 ps, cooled it to 1400 K in 9 ps and then to 100 K, and relaxed it. r²SCAN in VASP at 420 eV (PAW, Γ point, dipole correction) then relaxed it for up to 12 steps, towards 0.12 eV/Å. Atoms tagged 0 stayed where the potentials put them, and those tagged 2 moved as one body. A threshold shift is the vacuum step of a blank, which is the same stack with a layer of HfO₂, less this stack's. The learned potential is poor for open 4f shells, so it melted Y in place of Gd, and only the DFT relaxation tells the two apart. There Gd is trivalent, with its 4f electrons held in the core, so their levels are left out of the gap. Our DFT code has no PAW file of Eu, Gd or Yb with 4f in the core, so VASP calculated these cells. The undoped ones are our DFT code's. The blank's layer has as many cations as this one. What HSE06 adds to the blank is taken from a blank with eight. No cell was tested for whether bonds still join the silica to the hafnia.", "check_against_measurements": "At this dose the method failed its check. With La, Al and Y, mean shifts from the blank were 0.165 V off, where predicting no shift gives 0.166, though the three came out in the measured order. From the stack with no layer, which wasn't the check's zero, they were 0.05 V off. The measured values were interpolated or scaled from other doses, and the other elements and quantities are unchecked at this one. Measured with Gd alone, in other stacks: about −0.35 V from a cap of unknown dose, though +0.11 V without the gate's silicon overlayer (Caraveo-Frescas et al., Applied Physics Letters, 2012).", "limits": "There is no silicon channel, gate metal or fixed charge, and the layer was put at the interface by hand. The potentials have no explicit long-range electrostatics. PET-MAD's energies favour large dipoles more than r²SCAN's do, so it probably exaggerates differences between layers. The slab's free faces can set its gap. The melt's height is fixed by an assumed volume for each oxide, which the added thickness mostly repeats.", "note": "This is one small glass. Its step scatters from glass to glass by 0.6 to 1.2 V, depending on the layer, so only the mean of many is a prediction. A state's shares are of its weight inside VASP's PAW spheres, and another division would give other shares.", "zero_of_the_shifts": "The blank only adds HfO₂ to HfO₂, which should shift nothing, yet its vacuum step lies 0.21 ± 0.05 V from that of the stack with no layer, for an unknown cause. So the zero of these shifts is unsure by about that much, and those from the blank were mostly more negative than the measured ones.", "threshold_shift_of_all_cells_V": {"mean": -0.266, "standard_error": 0.08, "cells": 127, "mean_from_the_stack_with_no_layer": -0.051}, "r2SCAN": {"vacuum_step_hafnia_less_silica_eV": -1.958, "slab_gap_eV": 3.761, "highest_filled_state_shares": {"O": 0.96, "Si": 0.01, "Hf": 0.02, "Gd": 0.02}, "lowest_empty_state_shares": {"O": 0.14, "Si": 0.0, "Hf": 0.86, "Gd": 0.0}, "threshold_shift_V": 0.291, "largest_force_left_eV_per_angstrom": 0.378, "dopants": {"Gd": {"effective_coordination_number": 4.73, "oxygen_bond_angstrom": 2.29, "share_of_its_oxygens_on_Si": 0.44, "share_of_its_oxygens_on_Hf": 0.69}}, "Si_O_Si_bridges": 44, "oxygens_on_one_Si": 8, "O_O_bonds": 0}, "structure_from_the_learned_potentials": {"cell_angstrom": [10.5, 10.5, 28.0], "elements": "O O O Si O O Si O O Si Si Si O O Si Si O Si O Si O Si Si Si O O Si O Si O O O Si Si O O Si O O Si O O Si O O O O O O O O O O Si O Si Si O O Si O O O O O O O O Si O O O O O O O Hf Hf Hf Hf Hf Hf O Hf O Hf O O O O Hf O Hf O O O Hf O O Hf O O O O O O Hf Hf O O O O Hf Hf O O O O O O O O O O Hf O O O O O Hf Hf Hf Hf O Hf O Hf O O O O O Hf O O Gd O O Gd O Gd Gd O", "tags": "1001000010000011101111011111001000101000010000101111001100011000011101012112222121111112122211222211221111112121212121112122212122112222121212211111111111", "positions_angstrom": [[5.978, 3.947, 14.525], [1.394, 6.51, 7.453], [8.62, 4.161, 5.196], [0.556, 6.691, 11.074], [8.257, 10.079, 8.735], [5.277, 7.773, 5.667], [3.845, 8.242, 6.235], [9.301, 0.424, 6.634], [5.259, 8.577, 9.91], [4.896, 7.31, 8.946], [1.675, 0.043, 8.821], [8.517, 4.153, 8.324], [9.757, 8.275, 7.367], [2.667, 0.768, 7.784], [8.473, 10.1, 10.346], [7.078, 2.371, 11.079], [7.889, 1.422, 18.008], [6.628, 7.547, 6.521], [4.305, 6.167, 9.947], [1.47, 7.336, 15.544], [4.091, 2.031, 9.971], [7.428, 7.834, 12.279], [4.367, 3.67, 6.238], [4.816, 8.873, 11.434], [10.028, 10.13, 10.635], [9.655, 0.977, 15.713], [8.433, 5.124, 11.27], [4.631, 10.439, 11.61], [2.022, 5.938, 6.07], [6.277, 7.185, 8.088], [7.928, 8.747, 11.028], [3.202, 4.806, 6.104], [3.911, 0.792, 6.774], [8.727, 9.536, 7.285], [6.52, 2.694, 9.577], [3.847, 7.892, 7.839], [0.87, 9.768, 11.439], [3.892, 2.138, 5.816], [4.679, 3.568, 7.828], [0.535, 7.675, 8.174], [0.061, 2.708, 6.364], [2.933, 6.75, 15.3], [7.195, 4.681, 5.866], [7.486, 8.92, 6.454], [1.434, 8.998, 8.417], [0.747, 5.16, 5.354], [0.744, 8.152, 11.75], [3.81, 9.864, 5.993], [0.078, 6.989, 9.558], [7.837, 0.949, 11.019], [5.894, 8.311, 12.512], [4.266, 5.708, 12.675], [7.202, 4.192, 7.404], [10.064, 4.243, 6.015], [7.414, 6.25, 11.811], [3.528, 6.383, 11.421], [5.148, 2.332, 8.756], [7.341, 6.294, 5.805], [0.371, 0.977, 8.62], [4.3, 1.515, 11.498], [2.03, 10.365, 10.398], [2.702, 7.331, 5.481], [9.688, 4.899, 7.467], [8.979, 2.593, 8.44], [5.714, 4.137, 5.388], [1.979, 5.906, 11.228], [5.765, 2.191, 12.042], [8.336, 4.973, 9.674], [9.943, 1.676, 7.489], [3.474, 8.0, 11.682], [5.21, 1.019, 7.77], [0.965, 0.09, 12.768], [9.968, 0.875, 22.804], [0.848, 8.731, 14.962], [9.891, 9.333, 19.039], [1.219, 3.268, 20.788], [2.971, 4.685, 21.27], [1.218, 2.022, 22.376], [8.224, 7.267, 22.379], [6.673, 5.618, 17.127], [6.471, 4.686, 21.269], [9.734, 0.453, 17.577], [3.31, 1.957, 12.638], [8.008, 8.262, 18.662], [8.014, 4.029, 16.793], [1.128, 4.373, 14.875], [4.737, 9.612, 17.096], [8.23, 8.516, 20.797], [3.051, 9.84, 19.163], [1.22, 5.796, 20.989], [9.971, 9.931, 21.282], [1.222, 8.517, 20.796], [8.421, 3.285, 18.647], [8.174, 9.46, 16.983], [9.974, 8.564, 22.759], [2.97, 8.565, 22.752], [8.22, 2.02, 22.374], [2.968, 3.318, 22.744], [6.234, 7.069, 18.576], [4.581, 5.484, 14.649], [9.969, 3.316, 22.75], [4.719, 0.547, 20.986], [8.437, 6.822, 17.331], [6.5, 9.635, 19.102], [6.535, 4.23, 19.062], [3.013, 7.361, 18.617], [4.669, 8.34, 18.708], [1.209, 3.624, 18.62], [4.722, 5.8, 20.981], [2.938, 4.599, 19.203], [6.468, 3.317, 22.74], [5.085, 1.667, 17.766], [2.968, 9.934, 21.278], [3.24, 0.605, 17.45], [2.975, 6.123, 22.798], [2.736, 2.265, 18.382], [8.222, 0.543, 20.99], [9.926, 4.573, 19.175], [0.851, 7.461, 17.082], [0.372, 6.25, 14.884], [2.97, 0.877, 22.8], [10.246, 2.109, 18.558], [1.218, 0.545, 20.991], [4.717, 3.273, 20.786], [6.469, 9.934, 21.278], [6.526, 1.214, 15.309], [6.472, 6.123, 22.797], [10.169, 3.266, 14.282], [8.226, 3.268, 20.788], [8.222, 5.796, 20.986], [6.455, 0.322, 17.049], [4.537, 3.497, 18.564], [4.718, 2.023, 22.37], [4.723, 7.269, 22.376], [9.97, 6.121, 22.802], [9.971, 4.683, 21.274], [6.096, 6.553, 15.539], [1.222, 7.268, 22.38], [1.037, 4.048, 16.749], [6.473, 8.565, 22.75], [3.041, 1.058, 15.549], [4.721, 8.522, 20.794], [6.467, 0.876, 22.798], [1.429, 8.565, 18.622], [8.29, 8.01, 13.608], [4.843, 4.667, 17.018], [4.554, 2.278, 14.362], [9.932, 5.647, 11.686], [1.259, 10.28, 17.352], [9.183, 7.793, 15.445], [7.982, 3.586, 11.763], [8.086, 2.84, 14.92], [1.069, 0.413, 14.753], [3.114, 3.993, 14.657]]}, "structure_after_r2SCAN": {"cell_angstrom": [10.5, 10.5, 28.0], "elements": "O O O Si O O Si O O Si Si Si O O Si Si O Si O Si O Si Si Si O O Si O Si O O O Si Si O O Si O O Si O O Si O O O O O O O O O O Si O Si Si O O Si O O O O O O O O Si O O O O O O O Hf Hf Hf Hf Hf Hf O Hf O Hf O O O O Hf O Hf O O O Hf O O Hf O O O O O O Hf Hf O O O O Hf Hf O O O O O O O O O O Hf O O O O O Hf Hf Hf Hf O Hf O Hf O O O O O Hf O O Gd O O Gd O Gd Gd O", "tags": "1001000010000011101111011111001000101000010000101111001100011000011101012112222121111112122211222211221111112121212121112122212122112222121212211111111111", "positions_angstrom": [[6.109, 4.176, 14.468], [1.394, 6.51, 7.453], [8.62, 4.161, 5.196], [0.558, 6.7, 11.094], [8.257, 10.079, 8.735], [5.277, 7.773, 5.667], [3.845, 8.242, 6.235], [9.301, 0.424, 6.634], [5.264, 8.569, 9.919], [4.896, 7.31, 8.946], [1.675, 0.043, 8.821], [8.517, 4.153, 8.324], [9.757, 8.275, 7.367], [2.667, 0.768, 7.784], [8.458, 10.086, 10.33], [7.086, 2.366, 11.082], [7.99, 1.715, 18.035], [6.628, 7.547, 6.521], [4.286, 6.167, 9.936], [1.547, 7.661, 15.441], [4.096, 2.034, 9.984], [7.407, 7.853, 12.27], [4.367, 3.67, 6.238], [4.804, 8.871, 11.435], [10.022, 10.013, 10.53], [9.693, 1.194, 15.644], [8.426, 5.14, 11.27], [4.624, 10.438, 11.604], [2.022, 5.938, 6.07], [6.277, 7.185, 8.088], [7.863, 8.754, 11.003], [3.202, 4.806, 6.104], [3.911, 0.792, 6.774], [8.727, 9.536, 7.285], [6.519, 2.693, 9.586], [3.847, 7.892, 7.839], [0.832, 9.765, 11.413], [3.892, 2.138, 5.816], [4.679, 3.568, 7.828], [0.535, 7.675, 8.174], [0.061, 2.708, 6.364], [2.93, 6.869, 15.184], [7.195, 4.681, 5.866], [7.486, 8.92, 6.454], [1.434, 8.998, 8.417], [0.747, 5.16, 5.354], [0.754, 8.158, 11.785], [3.81, 9.864, 5.993], [0.1, 6.993, 9.572], [7.872, 0.956, 11.018], [5.869, 8.313, 12.532], [4.294, 5.735, 12.661], [7.202, 4.192, 7.404], [10.064, 4.243, 6.015], [7.409, 6.263, 11.826], [3.525, 6.385, 11.413], [5.148, 2.332, 8.756], [7.341, 6.294, 5.805], [0.371, 0.977, 8.62], [4.278, 1.506, 11.508], [2.025, 10.368, 10.407], [2.702, 7.331, 5.481], [9.688, 4.899, 7.467], [8.979, 2.593, 8.44], [5.714, 4.137, 5.388], [1.97, 5.898, 11.276], [5.763, 2.184, 12.042], [8.328, 4.967, 9.679], [9.943, 1.676, 7.489], [3.457, 8.005, 11.658], [5.21, 1.019, 7.77], [0.76, 0.184, 12.68], [10.033, 1.165, 22.747], [1.054, 9.11, 14.891], [9.952, 9.665, 19.003], [1.284, 3.558, 20.731], [3.036, 4.976, 21.212], [1.284, 2.313, 22.319], [8.29, 7.558, 22.322], [6.775, 5.928, 17.092], [6.536, 4.977, 21.212], [9.831, 0.76, 17.52], [3.298, 1.925, 12.678], [8.072, 8.576, 18.611], [8.112, 4.327, 16.763], [1.354, 4.76, 14.867], [4.834, 9.944, 17.08], [8.295, 8.807, 20.74], [3.128, 10.146, 19.123], [1.286, 6.086, 20.932], [10.037, 10.222, 21.225], [1.287, 8.808, 20.739], [8.503, 3.586, 18.604], [8.235, 9.79, 16.978], [10.04, 8.854, 22.701], [3.035, 8.856, 22.695], [8.285, 2.311, 22.317], [3.034, 3.608, 22.687], [6.297, 7.404, 18.488], [4.702, 5.65, 14.632], [10.034, 3.607, 22.692], [4.785, 0.838, 20.928], [8.507, 7.158, 17.277], [6.567, 9.946, 19.077], [6.612, 4.558, 19.014], [3.081, 7.701, 18.532], [4.73, 8.659, 18.66], [1.289, 3.98, 18.556], [4.787, 6.09, 20.924], [3.027, 4.908, 19.167], [6.533, 3.607, 22.683], [5.158, 1.988, 17.746], [3.033, 10.224, 21.221], [3.312, 0.914, 17.416], [3.04, 6.413, 22.74], [2.802, 2.63, 18.239], [8.287, 0.834, 20.933], [9.989, 4.876, 19.148], [0.938, 7.825, 16.996], [0.406, 6.591, 14.811], [3.035, 1.168, 22.743], [10.338, 2.486, 18.366], [1.283, 0.836, 20.934], [4.783, 3.564, 20.728], [6.535, 10.225, 21.22], [6.691, 1.491, 15.336], [6.537, 6.414, 22.739], [10.58, 3.394, 14.343], [8.291, 3.558, 20.731], [8.288, 6.087, 20.928], [6.538, 0.645, 17.087], [4.605, 3.812, 18.508], [4.784, 2.314, 22.313], [4.788, 7.56, 22.318], [10.036, 6.412, 22.744], [10.037, 4.973, 21.216], [6.164, 6.787, 15.49], [1.287, 7.559, 22.323], [1.173, 4.571, 16.746], [6.538, 8.856, 22.692], [3.18, 1.272, 15.523], [4.786, 8.812, 20.736], [6.533, 1.167, 22.741], [1.49, 8.891, 18.553], [8.309, 8.104, 13.557], [4.949, 4.948, 16.954], [4.718, 2.44, 14.319], [9.92, 5.662, 11.7], [1.332, 10.626, 17.367], [9.294, 8.202, 15.374], [7.99, 3.591, 11.78], [8.281, 3.085, 14.906], [1.177, 0.965, 14.532], [3.267, 4.156, 14.712]]}, "run_times": ["melt and quench of 2 cells with the learned potential PET-MAD, 64 runs (154 atoms): 1,945 to 4,539 s each on 4 vCPUs (AMD EPYC, Intel Xeon).", "r²SCAN relaxation in VASP, 128 runs (154 atoms): 628 to 22,147 s each on 16 vCPUs (AMD EPYC, Intel Xeon).", "HSE06 single point in VASP, 4 runs (154 atoms): 990 to 1,889 s each on 16 vCPUs (AMD EPYC)."]}